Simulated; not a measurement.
{"material": "amorphous Sn₅₉Zn₄₁ oxide", "family": "amorphous oxide semiconductors", "design": {"base": "Sn", "second": "Zn", "second_percent": 41, "third": null, "third_percent": 0, "fourth": null, "fourth_percent": 0}, "nominal_atomic_percent": {"O": 61.39, "Sn": 22.78, "Zn": 15.83}, "method": "One cell of this glass, which learned potentials quenched from the melt and DFT then relaxed. One cell's values scatter about the glass's. Springs kept the hot anions from pairing. So fast a quench leaves more disorder than a real glass has, and the composition may really crystallise or unmix. VASP then calculated the cells in r²SCAN+rVV10 at one k-point, without spin. A learned potential proposes how the ions follow a strain or a field, and directions in which it slides are pinned. That can leave one cell's modulus a fifth too high. The moduli are Voigt's averages, an upper bound. Neighbours are counted within 1.32 times the cation's usual distance to its three nearest anions, and their means are over the cations. The mean bond length averages each kind of bond's median. The formation energy is from the elements' crystals and molecules, with no correction. The electrons' responses are plain r²SCAN's. The spectrum is of independent electrons on a finer mesh, with the empty bands raised by HSE06's shift. Tauc's line is fitted where α is 30,000 to 200,000 per cm, and no gap is given where it ends well below the cells' lowest transitions. The index is at 633 nm, from ε∞ in a finite field, with that spectrum's dispersion.", "check_against_measurements": {"summary": "Against measurements on dense films and bulk glasses of oxides and oxynitrides, this method's mean error, and its root-mean-square error in a change, were: density 1% low and 5% (45 cases); Young's modulus 18% low and 21% (29 cases); index 1% high and 3% (34 cases); dielectric constant κ 3% low and 37% (76 cases); Tauc gap 13% low and 23% (31 cases, and 1 with no value). Over amorphous materials of all sorts, they were 1% high and 2% for 50 bond lengths, and 1% high and 13% for 53 coordination numbers. No formation energy or thermal conductivity was compared.", "properties": {"density": {"bar": "met", "least_change_taken_as_resolved": "12%"}, "Young's modulus": {"bar": "missed, with an error in a change of 21% (23% among films), against a bar of 11% and 64% for predicting no change", "least_change_taken_as_resolved": "26%"}, "refractive index": {"bar": "missed, with an error in a change of 4.1% among films, against a bar of 3.5% and 19% for predicting no change", "least_change_taken_as_resolved": "7%"}, "dielectric constant κ": {"bar": "missed, with an error in a change of 37% (45% among films), against a bar of 15% and 90% for predicting no change", "least_change_taken_as_resolved": "57%"}, "mean bond length": {"bar": "missed, with an error in a change of 2.7% among films, against a bar of 2% and 22% for predicting no change", "least_change_taken_as_resolved": "4%"}, "mean coordination number": {"bar": "missed, with an error in a change of 13% (15% among films), against a bar of 10% and 69% for predicting no change", "least_change_taken_as_resolved": "17%"}}}, "atoms_in_the_cell": {"O": 62, "Sn": 23, "Zn": 16}, "density_g_per_cm3": 6.362, "youngs_modulus_gpa": 124.508, "mean_coordination": 5.385, "mean_bond_length_angstrom": 2.054, "formation_energy_ev_per_atom": -1.72, "static_dielectric_constant": 12.816, "bulk_modulus_gpa": 113.732, "shear_modulus_gpa": 47.25, "hse06_gap_between_levels_at_gamma_ev": 2.416, "failures": [], "structure_from_the_learned_potential": {"cubic_cell_side_angstrom": 10.785, "positions_angstrom": {"O": [[5.996, 10.063, 8.007], [8.451, 5.813, 9.347], [4.266, 10.591, 5.707], [5.503, 2.389, 7.204], [8.261, 0.827, 7.403], [9.737, 10.609, 9.862], [8.332, 6.182, 1.253], [3.677, 5.399, 4.975], [0.814, 9.387, 2.483], [4.032, 8.113, 3.95], [10.408, 1.634, 1.057], [8.858, 5.47, 5.076], [6.707, 7.387, 6.647], [2.69, 3.67, 7.235], [3.192, 0.328, 3.126], [0.786, 4.096, 5.127], [1.543, 2.926, 2.94], [7.282, 3.888, 2.327], [1.655, 6.581, 6.8], [9.638, 10.218, 4.77], [1.159, 9.177, 10.491], [9.859, 7.723, 5.928], [4.297, 10.476, 0.513], [0.066, 2.332, 8.584], [8.817, 10.049, 2.0], [0.515, 6.937, 9.255], [2.964, 0.326, 8.203], [8.633, 8.794, 8.229], [0.878, 6.173, 1.03], [7.544, 1.967, 0.146], [10.741, 4.743, 7.561], [1.044, 6.802, 4.214], [4.7, 2.269, 1.922], [9.082, 7.604, 3.366], [8.859, 1.811, 3.251], [6.738, 1.07, 5.017], [1.757, 0.673, 0.464], [6.386, 3.88, 5.21], [9.947, 4.181, 2.638], [3.512, 7.841, 1.359], [1.162, 1.219, 5.854], [6.214, 0.23, 2.643], [0.452, 9.889, 7.478], [1.813, 9.112, 5.109], [5.699, 4.495, 10.629], [6.677, 6.403, 3.77], [4.077, 2.748, 4.535], [9.563, 8.182, 0.084], [7.735, 3.485, 8.06], [4.033, 7.973, 6.806], [3.526, 8.43, 9.547], [5.125, 1.846, 9.757], [6.954, 9.203, 4.743], [2.302, 3.338, 0.438], [3.054, 5.777, 9.746], [6.006, 7.315, 9.569], [6.203, 7.893, 1.468], [6.777, 10.11, 10.595], [9.558, 2.451, 5.88], [5.104, 5.001, 7.837], [4.337, 5.086, 2.272], [9.953, 4.073, 10.783]], "Sn": [[10.491, 8.838, 9.017], [8.016, 0.052, 3.695], [2.189, 10.447, 6.535], [2.123, 7.337, 10.671], [8.373, 5.375, 3.098], [4.876, 0.927, 4.081], [5.609, 9.115, 6.297], [5.862, 1.028, 0.716], [7.859, 10.497, 8.964], [9.919, 6.181, 10.706], [10.755, 8.614, 4.173], [7.968, 7.434, 5.118], [2.804, 7.24, 5.338], [10.577, 10.375, 0.974], [4.539, 3.956, 6.203], [10.769, 5.868, 5.83], [8.816, 2.783, 1.44], [5.968, 3.499, 8.966], [2.722, 1.797, 1.783], [5.172, 8.751, 10.73], [7.535, 2.502, 6.272], [4.984, 6.893, 2.712], [0.809, 2.933, 6.85]], "Zn": [[2.805, 9.26, 2.685], [4.421, 6.784, 8.437], [0.873, 4.286, 1.56], [1.892, 5.3, 8.236], [7.596, 7.17, 8.336], [10.397, 2.757, 4.056], [4.785, 0.82, 8.099], [2.5, 4.098, 4.11], [0.775, 2.2, 10.298], [5.563, 3.769, 3.217], [9.968, 0.382, 6.494], [3.842, 4.542, 0.373], [8.205, 8.26, 1.563], [9.448, 3.861, 8.83], [6.903, 5.939, 10.738], [2.736, 10.352, 9.95]]}}, "structure_relaxed_by_dft": {"cubic_cell_side_angstrom": 10.757, "positions_angstrom": {"O": [[5.971, 10.013, 7.996], [8.418, 5.779, 9.317], [4.255, 10.579, 5.702], [5.485, 2.384, 7.18], [8.227, 0.829, 7.373], [9.709, 10.582, 9.824], [8.309, 6.164, 1.253], [3.689, 5.414, 4.961], [0.813, 9.368, 2.471], [4.061, 8.119, 3.975], [10.39, 1.63, 1.048], [8.83, 5.442, 5.077], [6.666, 7.347, 6.623], [2.693, 3.665, 7.224], [3.171, 0.334, 3.141], [0.811, 4.099, 5.104], [1.534, 2.918, 2.93], [7.259, 3.877, 2.308], [1.652, 6.569, 6.788], [9.619, 10.195, 4.755], [1.143, 9.145, 10.455], [9.837, 7.702, 5.925], [4.279, 10.45, 0.53], [0.073, 2.285, 8.535], [8.802, 10.022, 1.99], [0.513, 6.901, 9.224], [2.944, 0.342, 8.181], [8.596, 8.773, 8.182], [0.861, 6.171, 1.045], [7.529, 1.964, 0.133], [10.714, 4.721, 7.545], [1.05, 6.782, 4.192], [4.684, 2.268, 1.932], [9.058, 7.577, 3.36], [8.838, 1.804, 3.242], [6.722, 1.078, 5.0], [1.752, 0.648, 0.464], [6.376, 3.882, 5.188], [9.925, 4.175, 2.635], [3.489, 7.807, 1.386], [1.18, 1.222, 5.805], [6.19, 0.226, 2.636], [0.461, 9.856, 7.445], [1.809, 9.094, 5.08], [5.687, 4.459, 10.617], [6.655, 6.38, 3.763], [4.05, 2.751, 4.539], [9.515, 8.159, 0.06], [7.719, 3.477, 8.037], [3.998, 7.979, 6.808], [3.518, 8.412, 9.533], [5.105, 1.833, 9.737], [6.955, 9.182, 4.741], [2.293, 3.309, 0.416], [3.041, 5.761, 9.739], [5.984, 7.288, 9.559], [6.174, 7.887, 1.486], [6.762, 10.082, 10.575], [9.548, 2.45, 5.855], [5.096, 4.998, 7.823], [4.293, 5.068, 2.285], [9.944, 4.056, 10.747]], "Sn": [[10.457, 8.807, 8.974], [7.994, 0.05, 3.683], [2.191, 10.426, 6.508], [2.112, 7.32, 10.66], [8.35, 5.357, 3.095], [4.858, 0.942, 4.075], [5.586, 9.086, 6.272], [5.846, 1.03, 0.722], [7.834, 10.479, 8.938], [9.886, 6.161, 10.67], [10.728, 8.592, 4.153], [7.949, 7.406, 5.115], [2.798, 7.232, 5.327], [10.552, 10.348, 0.96], [4.526, 3.959, 6.189], [10.745, 5.847, 5.813], [8.803, 2.777, 1.434], [5.951, 3.486, 8.94], [2.705, 1.781, 1.779], [5.163, 8.735, 10.707], [7.524, 2.508, 6.243], [4.958, 6.874, 2.724], [0.825, 2.927, 6.816]], "Zn": [[2.805, 9.246, 2.687], [4.395, 6.77, 8.424], [0.867, 4.277, 1.535], [1.866, 5.294, 8.239], [7.556, 7.142, 8.318], [10.415, 2.729, 4.029], [4.771, 0.811, 8.069], [2.514, 4.123, 4.062], [0.797, 2.181, 10.241], [5.549, 3.767, 3.215], [9.943, 0.39, 6.474], [3.828, 4.518, 0.381], [8.165, 8.242, 1.551], [9.431, 3.815, 8.805], [6.876, 5.911, 10.724], [2.73, 10.319, 9.912]]}}, "run_times": ["melt and quench on the learned potential PET-MAD-S 1.6 (with VASP's single points, to correct its pressure), 6 runs (101 atoms): 2,566 to 8,201 s each on 16 vCPUs (AMD EPYC, Intel Xeon).", "r²SCAN+rVV10 relaxation in VASP, 6 runs (101 atoms): 639 to 5,220 s each on 16 vCPUs (AMD EPYC, Intel Xeon).", "r²SCAN response to a field in VASP, 4 runs (101 atoms): 1,847 to 2,637 s each on 16 vCPUs (AMD EPYC).", "r²SCAN+rVV10 force constants in VASP, 4 runs (101 atoms): 1,510 to 3,048 s each on 16 vCPUs (AMD EPYC).", "r²SCAN+rVV10 elastic constants in VASP, 6 runs (101 atoms): 2,369 to 3,392 s each on 16 vCPUs (AMD EPYC, Intel Xeon).", "HSE06 levels in VASP, 4 runs (101 atoms): 202 to 362 s each on 16 vCPUs (AMD EPYC, Intel Xeon).", "r²SCAN optical spectrum in VASP, 4 runs (101 atoms): 1,348 to 2,323 s each on 16 vCPUs (AMD EPYC, Intel Xeon)."]}